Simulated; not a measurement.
{"series": "A molecule breaks one of its bonds on a bare surface (the surface: bare monoclinic WO₃(001))", "what_changes": "the etchant", "about": "These values are gathered from the members' own records, and the series may have further members that aren't given here. A pair of members is compared in the methods that have both. The methods disagree on it if two put it in opposite orders, each by more than any stated margin, and it's otherwise too close to tell if one is within that margin. Signs are counted likewise. A percentage is null where the mean size is within the margin. Agreement between methods doesn't show that they're right.", "quantities": [{"quantity": "the barrier from the lowest earlier minimum on the surface to the saddle, in eV", "methods_and_checks": ["Plane-wave PAW DFT on slabs in the DFT code, with no zero-point terms. A learned potential proposed the structures, r²SCAN+rVV10 converged them, and any other method is a single point on those. This sort of step hasn't been checked against measurements. Where 17 saddles from the same search were set against experiments, mostly for small molecules on silicon and metals, r²SCAN+rVV10's energy from the gas was off by 0.38 eV on average (70% of their mean size), and too low in 16. RPBE has no dispersion term, so can put a state that dispersion binds, as it does a large adsorbed molecule, far too high. The methods' agreement is therefore also counted without it."], "members": [{"member": "Br₂", "note": "Its own record lists a doubt.", "r²SCAN+rVV10": 1.57, "HSE06-D3(BJ)": 1.98, "rev-vdW-DF2": 1.52, "RPBE": 1.92}, {"member": "CCl₄", "note": "Its own record lists a doubt. Its saddle is very loose, or another motion's. Its path leads to CCl₃ (near the surface, with no covalent bond to it) + Cl (on 1 W), in a form 1.33 eV above the lowest product found in r²SCAN+rVV10. The barrier to that one wasn't calculated.", "r²SCAN+rVV10": 1.21, "HSE06-D3(BJ)": 1.57, "rev-vdW-DF2": 1.14, "RPBE": 1.23}, {"member": "CF₃I", "note": "Its own record lists a doubt.", "r²SCAN+rVV10": 2.22, "HSE06-D3(BJ)": 2.67, "rev-vdW-DF2": 2.13, "RPBE": 2.35}, {"member": "CF₄", "note": "Its own record lists a doubt.", "r²SCAN+rVV10": 2.53, "HSE06-D3(BJ)": 3.05, "rev-vdW-DF2": 2.49, "RPBE": 2.85, "ωB97M-V": 2.67}, {"member": "CHF₃", "note": "Its own record lists a doubt.", "r²SCAN+rVV10": 1.6, "HSE06-D3(BJ)": 2.06, "rev-vdW-DF2": 1.58, "RPBE": 1.93, "ωB97M-V": 1.75}, {"member": "CH₂F₂", "note": "Its own record lists a doubt.", "r²SCAN+rVV10": 1.38, "HSE06-D3(BJ)": 1.83, "rev-vdW-DF2": 1.33, "RPBE": 1.62, "ωB97M-V": 1.58}, {"member": "CH₃Cl", "note": "Its own record lists a doubt.", "r²SCAN+rVV10": 1.69, "HSE06-D3(BJ)": 2.13, "rev-vdW-DF2": 1.64, "RPBE": 1.92, "ωB97M-V": 1.93}, {"member": "CH₃F", "note": "Its own record lists a doubt.", "r²SCAN+rVV10": 1.71, "HSE06-D3(BJ)": 2.17, "rev-vdW-DF2": 1.65, "RPBE": 1.95, "ωB97M-V": 1.92}, {"member": "COF₂", "note": "Its own record lists a doubt. Its path leads to COF (on 1 O) + F (on 1 W), in a form 0.70 eV above the lowest product found in r²SCAN+rVV10. The barrier to that one wasn't calculated.", "r²SCAN+rVV10": 1.04, "HSE06-D3(BJ)": 1.49, "rev-vdW-DF2": 0.97, "RPBE": 1.2, "ωB97M-V": 1.29}, {"member": "ClF₃", "note": "Only a part of the step has a saddle."}, {"member": "Cl₂", "note": "Its own record lists a doubt.", "r²SCAN+rVV10": 1.34, "HSE06-D3(BJ)": 1.81, "rev-vdW-DF2": 1.28, "RPBE": 1.7}, {"member": "F₂", "note": "Its own record lists a doubt.", "r²SCAN+rVV10": 0.11, "HSE06-D3(BJ)": 0.74, "rev-vdW-DF2": -0.01, "RPBE": 0.25, "ωB97M-V": 0.8}, {"member": "NF₃", "note": "Its own record lists a doubt.", "r²SCAN+rVV10": 0.76, "HSE06-D3(BJ)": 1.45, "rev-vdW-DF2": 0.62, "RPBE": 0.81, "ωB97M-V": 1.35}, {"member": "SF₄", "note": "Its own record lists a doubt.", "r²SCAN+rVV10": 1.31, "HSE06-D3(BJ)": 1.6, "rev-vdW-DF2": 1.21, "RPBE": 1.36, "ωB97M-V": 1.56}, {"member": "SF₆", "note": "Its own record lists a doubt.", "r²SCAN+rVV10": 2.54, "HSE06-D3(BJ)": 3.04, "rev-vdW-DF2": 2.49, "RPBE": 2.83}, {"member": "SOCl₂", "note": "Its own record lists a doubt.", "r²SCAN+rVV10": 0.8, "HSE06-D3(BJ)": 1.15, "rev-vdW-DF2": 0.71, "RPBE": 1.0, "ωB97M-V": 1.05}], "agreement": {"margin": 0.03, "all methods but RPBE": {"on_each_member's_sign": {"agree": 14, "disagree": 0, "too_close_to_tell": 1}, "on_each_pair's_order": {"agree": 96, "disagree": 2, "too_close_to_tell": 7}}, "all methods": {"on_each_member's_sign": {"agree": 14, "disagree": 0, "too_close_to_tell": 1}, "on_each_pair's_order": {"agree": 91, "disagree": 3, "too_close_to_tell": 11}}, "HSE06-D3(BJ) against r²SCAN+rVV10": {"on_each_member's_sign": {"agree": 15, "disagree": 0}, "on_each_pair's_order": {"agree": 98, "disagree": 1, "too_close_to_tell": 6}, "mean_difference": 0.462, "mean_absolute_difference_as_percent_of_the_mean_size": 31.8, "mean_absolute_difference_in_changes_between_members_as_percent_of_their_mean_size": 14.5}, "rev-vdW-DF2 against r²SCAN+rVV10": {"on_each_member's_sign": {"agree": 14, "disagree": 0, "too_close_to_tell": 1}, "on_each_pair's_order": {"agree": 101, "disagree": 0, "too_close_to_tell": 4}, "mean_difference": -0.0707, "mean_absolute_difference_as_percent_of_the_mean_size": 4.9, "mean_absolute_difference_in_changes_between_members_as_percent_of_their_mean_size": 4.8}, "ωB97M-V against r²SCAN+rVV10": {"on_each_member's_sign": {"agree": 10, "disagree": 0}, "on_each_pair's_order": {"agree": 41, "disagree": 2, "too_close_to_tell": 2}, "mean_difference": 0.297, "mean_absolute_difference_as_percent_of_the_mean_size": 23.0, "mean_absolute_difference_in_changes_between_members_as_percent_of_their_mean_size": 24.3}, "RPBE against r²SCAN+rVV10": {"on_each_member's_sign": {"agree": 15, "disagree": 0}, "on_each_pair's_order": {"agree": 95, "disagree": 1, "too_close_to_tell": 9}, "mean_difference": 0.207, "mean_absolute_difference_as_percent_of_the_mean_size": 14.3, "mean_absolute_difference_in_changes_between_members_as_percent_of_their_mean_size": 17.6}}}, {"quantity": "the largest rise on the whole way from the reactants to the products, any desorption included, in eV", "methods_and_checks": ["Plane-wave PAW DFT on slabs in the DFT code, with no zero-point terms. A learned potential proposed the structures, r²SCAN+rVV10 converged them, and any other method is a single point on those. This sort of step hasn't been checked against measurements. Where 17 saddles from the same search were set against experiments, mostly for small molecules on silicon and metals, r²SCAN+rVV10's energy from the gas was off by 0.38 eV on average (70% of their mean size), and too low in 16. RPBE has no dispersion term, so can put a state that dispersion binds, as it does a large adsorbed molecule, far too high. The methods' agreement is therefore also counted without it."], "members": [{"member": "Br₂", "note": "Its own record lists a doubt.", "r²SCAN+rVV10": 1.57, "HSE06-D3(BJ)": 1.98, "rev-vdW-DF2": 1.52, "RPBE": 2.18}, {"member": "CCl₄", "note": "Its own record lists a doubt. Its saddle is very loose, or another motion's. Its path leads to CCl₃ (near the surface, with no covalent bond to it) + Cl (on 1 W), in a form 1.33 eV above the lowest product found in r²SCAN+rVV10. The barrier to that one wasn't calculated.", "r²SCAN+rVV10": 1.21, "HSE06-D3(BJ)": 1.57, "rev-vdW-DF2": 1.14, "RPBE": 1.77}, {"member": "CF₃I", "note": "Its own record lists a doubt.", "r²SCAN+rVV10": 2.22, "HSE06-D3(BJ)": 2.67, "rev-vdW-DF2": 2.13, "RPBE": 2.69}, {"member": "CF₄", "note": "Its own record lists a doubt.", "r²SCAN+rVV10": 2.53, "HSE06-D3(BJ)": 3.05, "rev-vdW-DF2": 2.49, "RPBE": 3.14, "ωB97M-V": 2.67}, {"member": "CHF₃", "note": "Its own record lists a doubt.", "r²SCAN+rVV10": 1.6, "HSE06-D3(BJ)": 2.06, "rev-vdW-DF2": 1.58, "RPBE": 2.15, "ωB97M-V": 1.75}, {"member": "CH₂F₂", "note": "Its own record lists a doubt.", "r²SCAN+rVV10": 1.38, "HSE06-D3(BJ)": 1.83, "rev-vdW-DF2": 1.33, "RPBE": 1.76, "ωB97M-V": 1.58}, {"member": "CH₃Cl", "note": "Its own record lists a doubt.", "r²SCAN+rVV10": 1.69, "HSE06-D3(BJ)": 2.13, "rev-vdW-DF2": 1.64, "RPBE": 2.1, "ωB97M-V": 1.93}, {"member": "CH₃F", "note": "Its own record lists a doubt.", "r²SCAN+rVV10": 1.71, "HSE06-D3(BJ)": 2.17, "rev-vdW-DF2": 1.65, "RPBE": 1.95, "ωB97M-V": 1.92}, {"member": "COF₂", "note": "Its own record lists a doubt. Its path leads to COF (on 1 O) + F (on 1 W), in a form 0.70 eV above the lowest product found in r²SCAN+rVV10. The barrier to that one wasn't calculated.", "r²SCAN+rVV10": 1.04, "HSE06-D3(BJ)": 1.49, "rev-vdW-DF2": 0.97, "RPBE": 1.35, "ωB97M-V": 1.29}, {"member": "ClF₃", "note": "Only a part of the step has a saddle."}, {"member": "Cl₂", "note": "Its own record lists a doubt.", "r²SCAN+rVV10": 1.34, "HSE06-D3(BJ)": 1.81, "rev-vdW-DF2": 1.28, "RPBE": 1.95}, {"member": "F₂", "note": "Its own record lists a doubt.", "r²SCAN+rVV10": 0.11, "HSE06-D3(BJ)": 0.74, "rev-vdW-DF2": 0.0, "RPBE": 0.44, "ωB97M-V": 0.8}, {"member": "NF₃", "note": "Its own record lists a doubt.", "r²SCAN+rVV10": 0.76, "HSE06-D3(BJ)": 1.45, "rev-vdW-DF2": 0.62, "RPBE": 1.14, "ωB97M-V": 1.35}, {"member": "SF₄", "note": "Its own record lists a doubt.", "r²SCAN+rVV10": 1.31, "HSE06-D3(BJ)": 1.6, "rev-vdW-DF2": 1.21, "RPBE": 1.52, "ωB97M-V": 1.56}, {"member": "SF₆", "note": "Its own record lists a doubt.", "r²SCAN+rVV10": 2.54, "HSE06-D3(BJ)": 3.04, "rev-vdW-DF2": 2.49, "RPBE": 3.17}, {"member": "SOCl₂", "note": "Its own record lists a doubt.", "r²SCAN+rVV10": 0.8, "HSE06-D3(BJ)": 1.15, "rev-vdW-DF2": 0.71, "RPBE": 1.29, "ωB97M-V": 1.05}], "agreement": {"margin": 0.03, "all methods but RPBE": {"on_each_member's_sign": {"agree": 14, "disagree": 0, "too_close_to_tell": 1}, "on_each_pair's_order": {"agree": 96, "disagree": 2, "too_close_to_tell": 7}}, "all methods": {"on_each_member's_sign": {"agree": 14, "disagree": 0, "too_close_to_tell": 1}, "on_each_pair's_order": {"agree": 90, "disagree": 9, "too_close_to_tell": 6}}, "HSE06-D3(BJ) against r²SCAN+rVV10": {"on_each_member's_sign": {"agree": 15, "disagree": 0}, "on_each_pair's_order": {"agree": 98, "disagree": 1, "too_close_to_tell": 6}, "mean_difference": 0.462, "mean_absolute_difference_as_percent_of_the_mean_size": 31.8, "mean_absolute_difference_in_changes_between_members_as_percent_of_their_mean_size": 14.5}, "rev-vdW-DF2 against r²SCAN+rVV10": {"on_each_member's_sign": {"agree": 14, "disagree": 0, "too_close_to_tell": 1}, "on_each_pair's_order": {"agree": 101, "disagree": 0, "too_close_to_tell": 4}, "mean_difference": -0.07, "mean_absolute_difference_as_percent_of_the_mean_size": 4.8, "mean_absolute_difference_in_changes_between_members_as_percent_of_their_mean_size": 4.6}, "ωB97M-V against r²SCAN+rVV10": {"on_each_member's_sign": {"agree": 10, "disagree": 0}, "on_each_pair's_order": {"agree": 41, "disagree": 2, "too_close_to_tell": 2}, "mean_difference": 0.297, "mean_absolute_difference_as_percent_of_the_mean_size": 23.0, "mean_absolute_difference_in_changes_between_members_as_percent_of_their_mean_size": 24.3}, "RPBE against r²SCAN+rVV10": {"on_each_member's_sign": {"agree": 15, "disagree": 0}, "on_each_pair's_order": {"agree": 93, "disagree": 6, "too_close_to_tell": 6}, "mean_difference": 0.453, "mean_absolute_difference_as_percent_of_the_mean_size": 31.1, "mean_absolute_difference_in_changes_between_members_as_percent_of_their_mean_size": 22.0}}}, {"quantity": "the saddle's energy from the gas, in eV", "methods_and_checks": ["Plane-wave PAW DFT on slabs in the DFT code, with no zero-point terms. A learned potential proposed the structures, r²SCAN+rVV10 converged them, and any other method is a single point on those. This sort of step hasn't been checked against measurements. Where 17 saddles from the same search were set against experiments, mostly for small molecules on silicon and metals, r²SCAN+rVV10's energy from the gas was off by 0.38 eV on average (70% of their mean size), and too low in 16. RPBE has no dispersion term, so can put a state that dispersion binds, as it does a large adsorbed molecule, far too high. The methods' agreement is therefore also counted without it."], "members": [{"member": "Br₂", "note": "Its own record lists a doubt.", "r²SCAN+rVV10": 0.97, "HSE06-D3(BJ)": 1.37, "rev-vdW-DF2": 1.05, "RPBE": 2.18}, {"member": "CCl₄", "note": "Its own record lists a doubt. Its saddle is very loose, or another motion's. Its path leads to CCl₃ (near the surface, with no covalent bond to it) + Cl (on 1 W), in a form 1.33 eV above the lowest product found in r²SCAN+rVV10. The barrier to that one wasn't calculated.", "r²SCAN+rVV10": 0.64, "HSE06-D3(BJ)": 0.97, "rev-vdW-DF2": 0.73, "RPBE": 1.77}, {"member": "CF₃I", "note": "Its own record lists a doubt.", "r²SCAN+rVV10": 1.58, "HSE06-D3(BJ)": 2.04, "rev-vdW-DF2": 1.67, "RPBE": 2.69}, {"member": "CF₄", "note": "Its own record lists a doubt.", "r²SCAN+rVV10": 2.12, "HSE06-D3(BJ)": 2.8, "rev-vdW-DF2": 2.24, "RPBE": 3.14, "ωB97M-V": 2.3}, {"member": "CHF₃", "note": "Its own record lists a doubt.", "r²SCAN+rVV10": 1.05, "HSE06-D3(BJ)": 1.68, "rev-vdW-DF2": 1.2, "RPBE": 2.15, "ωB97M-V": 1.24}, {"member": "CH₂F₂", "note": "Its own record lists a doubt.", "r²SCAN+rVV10": 0.74, "HSE06-D3(BJ)": 1.35, "rev-vdW-DF2": 0.87, "RPBE": 1.76, "ωB97M-V": 0.97}, {"member": "CH₃Cl", "note": "Its own record lists a doubt.", "r²SCAN+rVV10": 0.95, "HSE06-D3(BJ)": 1.44, "rev-vdW-DF2": 1.05, "RPBE": 2.1, "ωB97M-V": 1.23}, {"member": "CH₃F", "note": "Its own record lists a doubt.", "r²SCAN+rVV10": 0.92, "HSE06-D3(BJ)": 1.54, "rev-vdW-DF2": 1.04, "RPBE": 1.96, "ωB97M-V": 1.16}, {"member": "COF₂", "note": "Its own record lists a doubt. Its path leads to COF (on 1 O) + F (on 1 W), in a form 0.70 eV above the lowest product found in r²SCAN+rVV10. The barrier to that one wasn't calculated.", "r²SCAN+rVV10": 0.23, "HSE06-D3(BJ)": 0.86, "rev-vdW-DF2": 0.39, "RPBE": 1.35, "ωB97M-V": 0.52}, {"member": "ClF₃", "note": "Only a part of the step has a saddle."}, {"member": "Cl₂", "note": "Its own record lists a doubt.", "r²SCAN+rVV10": 0.82, "HSE06-D3(BJ)": 1.32, "rev-vdW-DF2": 0.88, "RPBE": 1.95}, {"member": "F₂", "note": "Its own record lists a doubt.", "r²SCAN+rVV10": -0.21, "HSE06-D3(BJ)": 0.66, "rev-vdW-DF2": -0.22, "RPBE": 0.44, "ωB97M-V": 0.61}, {"member": "NF₃", "note": "Its own record lists a doubt.", "r²SCAN+rVV10": 0.25, "HSE06-D3(BJ)": 1.1, "rev-vdW-DF2": 0.31, "RPBE": 1.14, "ωB97M-V": 0.88}, {"member": "SF₄", "note": "Its own record lists a doubt.", "r²SCAN+rVV10": 0.29, "HSE06-D3(BJ)": 0.93, "rev-vdW-DF2": 0.44, "RPBE": 1.52, "ωB97M-V": 0.62}, {"member": "SF₆", "note": "Its own record lists a doubt.", "r²SCAN+rVV10": 2.06, "HSE06-D3(BJ)": 2.64, "rev-vdW-DF2": 2.19, "RPBE": 3.17}, {"member": "SOCl₂", "note": "Its own record lists a doubt.", "r²SCAN+rVV10": -0.09, "HSE06-D3(BJ)": 0.26, "rev-vdW-DF2": 0.04, "RPBE": 1.29, "ωB97M-V": 0.08}], "agreement": {"margin": 0.03, "all methods but RPBE": {"on_each_member's_sign": {"agree": 13, "disagree": 2}, "on_each_pair's_order": {"agree": 93, "disagree": 7, "too_close_to_tell": 5}}, "all methods": {"on_each_member's_sign": {"agree": 13, "disagree": 2}, "on_each_pair's_order": {"agree": 88, "disagree": 9, "too_close_to_tell": 8}}, "HSE06-D3(BJ) against r²SCAN+rVV10": {"on_each_member's_sign": {"agree": 13, "disagree": 2}, "on_each_pair's_order": {"agree": 96, "disagree": 4, "too_close_to_tell": 5}, "mean_difference": 0.576, "mean_absolute_difference_as_percent_of_the_mean_size": 66.9, "mean_absolute_difference_in_changes_between_members_as_percent_of_their_mean_size": 22.9}, "rev-vdW-DF2 against r²SCAN+rVV10": {"on_each_member's_sign": {"agree": 14, "disagree": 1}, "on_each_pair's_order": {"agree": 100, "disagree": 0, "too_close_to_tell": 5}, "mean_difference": 0.104, "mean_absolute_difference_as_percent_of_the_mean_size": 12.2, "mean_absolute_difference_in_changes_between_members_as_percent_of_their_mean_size": 6.2}, "ωB97M-V against r²SCAN+rVV10": {"on_each_member's_sign": {"agree": 8, "disagree": 2}, "on_each_pair's_order": {"agree": 38, "disagree": 3, "too_close_to_tell": 4}, "mean_difference": 0.336, "mean_absolute_difference_as_percent_of_the_mean_size": 49.1, "mean_absolute_difference_in_changes_between_members_as_percent_of_their_mean_size": 28.3}, "RPBE against r²SCAN+rVV10": {"on_each_member's_sign": {"agree": 13, "disagree": 2}, "on_each_pair's_order": {"agree": 97, "disagree": 1, "too_close_to_tell": 7}, "mean_difference": 1.09, "mean_absolute_difference_as_percent_of_the_mean_size": 126.1, "mean_absolute_difference_in_changes_between_members_as_percent_of_their_mean_size": 21.3}}}, {"quantity": "the adsorption energy, in eV", "methods_and_checks": ["Plane-wave PAW DFT on slabs in the DFT code, with no zero-point terms. A learned potential proposed the structures, r²SCAN+rVV10 converged them, and any other method is a single point on those. This sort of step hasn't been checked against measurements. Where 17 saddles from the same search were set against experiments, mostly for small molecules on silicon and metals, r²SCAN+rVV10's energy from the gas was off by 0.38 eV on average (70% of their mean size), and too low in 16. RPBE has no dispersion term, so can put a state that dispersion binds, as it does a large adsorbed molecule, far too high. The methods' agreement is therefore also counted without it."], "members": [{"member": "Br₂", "note": "Its own record lists a doubt.", "r²SCAN+rVV10": -0.6, "HSE06-D3(BJ)": -0.62, "rev-vdW-DF2": -0.47, "RPBE": 0.26}, {"member": "CCl₄", "note": "Its own record lists a doubt.", "r²SCAN+rVV10": -0.56, "HSE06-D3(BJ)": -0.6, "rev-vdW-DF2": -0.4, "RPBE": 0.54}, {"member": "CF₃I", "note": "Its own record lists a doubt.", "r²SCAN+rVV10": -0.64, "HSE06-D3(BJ)": -0.63, "rev-vdW-DF2": -0.46, "RPBE": 0.34}, {"member": "CF₄", "note": "Its own record lists a doubt.", "r²SCAN+rVV10": -0.41, "HSE06-D3(BJ)": -0.25, "rev-vdW-DF2": -0.25, "RPBE": 0.29, "ωB97M-V": -0.37}, {"member": "CHF₃", "note": "Its own record lists a doubt.", "r²SCAN+rVV10": -0.55, "HSE06-D3(BJ)": -0.38, "rev-vdW-DF2": -0.38, "RPBE": 0.22, "ωB97M-V": -0.52}, {"member": "CH₂F₂", "note": "Its own record lists a doubt.", "r²SCAN+rVV10": -0.64, "HSE06-D3(BJ)": -0.49, "rev-vdW-DF2": -0.47, "RPBE": 0.14, "ωB97M-V": -0.61}, {"member": "CH₃Cl", "note": "Its own record lists a doubt.", "r²SCAN+rVV10": -0.73, "HSE06-D3(BJ)": -0.68, "rev-vdW-DF2": -0.59, "RPBE": 0.17, "ωB97M-V": -0.7}, {"member": "CH₃F", "note": "Its own record lists a doubt.", "r²SCAN+rVV10": -0.79, "HSE06-D3(BJ)": -0.63, "rev-vdW-DF2": -0.62, "RPBE": 0.01, "ωB97M-V": -0.76}, {"member": "COF₂", "note": "Its own record lists a doubt.", "r²SCAN+rVV10": -0.81, "HSE06-D3(BJ)": -0.64, "rev-vdW-DF2": -0.58, "RPBE": 0.15, "ωB97M-V": -0.77}, {"member": "Cl₂", "note": "Its own record lists a doubt.", "r²SCAN+rVV10": -0.52, "HSE06-D3(BJ)": -0.49, "rev-vdW-DF2": -0.4, "RPBE": 0.25}, {"member": "F₂", "note": "Its own record lists a doubt.", "r²SCAN+rVV10": -0.32, "HSE06-D3(BJ)": -0.08, "rev-vdW-DF2": -0.21, "RPBE": 0.19, "ωB97M-V": -0.19}, {"member": "NF₃", "note": "Its own record lists a doubt.", "r²SCAN+rVV10": -0.51, "HSE06-D3(BJ)": -0.35, "rev-vdW-DF2": -0.31, "RPBE": 0.33, "ωB97M-V": -0.47}, {"member": "SF₄", "note": "Its own record lists a doubt.", "r²SCAN+rVV10": -1.02, "HSE06-D3(BJ)": -0.68, "rev-vdW-DF2": -0.76, "RPBE": 0.16, "ωB97M-V": -0.94}, {"member": "SF₆", "note": "Its own record lists a doubt.", "r²SCAN+rVV10": -0.48, "HSE06-D3(BJ)": -0.4, "rev-vdW-DF2": -0.3, "RPBE": 0.34}, {"member": "SOCl₂", "note": "Its own record lists a doubt.", "r²SCAN+rVV10": -0.89, "HSE06-D3(BJ)": -0.89, "rev-vdW-DF2": -0.67, "RPBE": 0.3, "ωB97M-V": -0.98}], "agreement": {"margin": 0.03, "all methods but RPBE": {"on_each_member's_sign": {"agree": 15, "disagree": 0}, "on_each_pair's_order": {"agree": 81, "disagree": 5, "too_close_to_tell": 19}}, "all methods": {"on_each_member's_sign": {"agree": 0, "disagree": 14, "too_close_to_tell": 1}, "on_each_pair's_order": {"agree": 43, "disagree": 34, "too_close_to_tell": 28}}, "HSE06-D3(BJ) against r²SCAN+rVV10": {"on_each_member's_sign": {"agree": 15, "disagree": 0}, "on_each_pair's_order": {"agree": 82, "disagree": 5, "too_close_to_tell": 18}, "mean_difference": 0.111, "mean_absolute_difference_as_percent_of_the_mean_size": 18.8, "mean_absolute_difference_in_changes_between_members_as_percent_of_their_mean_size": 55.9}, "rev-vdW-DF2 against r²SCAN+rVV10": {"on_each_member's_sign": {"agree": 15, "disagree": 0}, "on_each_pair's_order": {"agree": 94, "disagree": 0, "too_close_to_tell": 11}, "mean_difference": 0.173, "mean_absolute_difference_as_percent_of_the_mean_size": 27.5, "mean_absolute_difference_in_changes_between_members_as_percent_of_their_mean_size": 21.9}, "ωB97M-V against r²SCAN+rVV10": {"on_each_member's_sign": {"agree": 10, "disagree": 0}, "on_each_pair's_order": {"agree": 43, "disagree": 1, "too_close_to_tell": 1}, "mean_difference": 0.036, "mean_absolute_difference_as_percent_of_the_mean_size": 8.1, "mean_absolute_difference_in_changes_between_members_as_percent_of_their_mean_size": 20.2}, "RPBE against r²SCAN+rVV10": {"on_each_member's_sign": {"agree": 0, "disagree": 14, "too_close_to_tell": 1}, "on_each_pair's_order": {"agree": 57, "disagree": 27, "too_close_to_tell": 21}, "mean_difference": 0.877, "mean_absolute_difference_as_percent_of_the_mean_size": 139.0, "mean_absolute_difference_in_changes_between_members_as_percent_of_their_mean_size": 95.4}}}, {"quantity": "the reaction energy, in eV", "methods_and_checks": ["Plane-wave PAW DFT on slabs in the DFT code, with no zero-point terms. A learned potential proposed the structures, r²SCAN+rVV10 converged them, and any other method is a single point on those. This sort of step hasn't been checked against measurements. Where 17 saddles from the same search were set against experiments, mostly for small molecules on silicon and metals, r²SCAN+rVV10's energy from the gas was off by 0.38 eV on average (70% of their mean size), and too low in 16. RPBE has no dispersion term, so can put a state that dispersion binds, as it does a large adsorbed molecule, far too high. The methods' agreement is therefore also counted without it. A member's note names its product. In a plain one just one of the gas's bonds has parted, no halogen has taken the site of one of the surface's anions, and no two of those have bonded. A product that has reacted further can lie far lower, and so doesn't compare with plain ones."], "members": [{"member": "Br₂", "note": "Its own record lists a doubt. Its path ends as Br (on 1 O) + Br (on 1 W).", "r²SCAN+rVV10": 0.61, "HSE06-D3(BJ)": 0.98, "rev-vdW-DF2": 0.78, "RPBE": 2.03}, {"member": "CCl₄", "note": "Its own record lists a doubt. Its path ends as CCl₃ (near the surface, with no covalent bond to it) + Cl (on 1 W), where the CCl₃ is held as a cation, with a Bader charge of +0.8. It's to the lowest product found, which is at another bond or site than the path. The path's own is +0.25 eV in r²SCAN+rVV10. The lowest product found with no other bond of the gas parted is CCl₃ (on 1 O and 1 W) + Cl (on 1 W).", "r²SCAN+rVV10": -1.08, "HSE06-D3(BJ)": -0.71, "rev-vdW-DF2": -0.77, "RPBE": 0.82}, {"member": "CF₃I", "note": "Its own record lists a doubt. Its path ends as CF₃ (on 1 O) + I (on 1 W). It's to the lowest product found, which is at another bond or site than the path. The path's own is -0.73 eV in r²SCAN+rVV10. The lowest product found with no other bond of the gas parted is another form of CF₃ (on 1 O) + I (on 1 W).", "r²SCAN+rVV10": -0.97, "HSE06-D3(BJ)": -0.63, "rev-vdW-DF2": -0.62, "RPBE": 0.79}, {"member": "CF₄", "note": "Its own record lists a doubt. Its path ends as CF₃ (on 1 O) + F (on 1 W).", "r²SCAN+rVV10": -0.64, "HSE06-D3(BJ)": -0.01, "rev-vdW-DF2": -0.35, "RPBE": 0.88, "ωB97M-V": -0.47}, {"member": "CHF₃", "note": "Its own record lists a doubt. Its path ends as CHF₂ (on 1 O) + F (on 1 W). It's to the lowest product found, which is at another bond or site than the path. The path's own is -0.52 eV in r²SCAN+rVV10. r²SCAN+rVV10 chose that product, and in RPBE the record's other one is lower. The lowest product found with no other bond of the gas parted is CHF₂ (on 1 O and 1 W) + F (on 1 W).", "r²SCAN+rVV10": -0.79, "HSE06-D3(BJ)": -0.18, "rev-vdW-DF2": -0.49, "RPBE": 0.75, "ωB97M-V": -0.62}, {"member": "CH₂F₂", "note": "Its own record lists a doubt. Its path ends as CH₂F (on 1 O) + F (on 1 W). It's to the lowest product found, which is at another bond or site than the path. The path's own is -0.64 eV in r²SCAN+rVV10. r²SCAN+rVV10 chose that product, and in RPBE the record's other one is lower. The lowest product found with no other bond of the gas parted is CH₂F (on 1 O and 1 W) + F (on 1 W).", "r²SCAN+rVV10": -0.99, "HSE06-D3(BJ)": -0.37, "rev-vdW-DF2": -0.67, "RPBE": 0.6, "ωB97M-V": -0.81}, {"member": "CH₃Cl", "note": "Its own record lists a doubt. Its path ends as CH₃ (on 1 O) + Cl (on 1 W).", "r²SCAN+rVV10": -0.42, "HSE06-D3(BJ)": -0.1, "rev-vdW-DF2": -0.25, "RPBE": 0.81, "ωB97M-V": -0.25}, {"member": "CH₃F", "note": "Its own record lists a doubt. Its path ends as CH₃ (on 1 O) + F (on 1 W).", "r²SCAN+rVV10": -0.86, "HSE06-D3(BJ)": -0.42, "rev-vdW-DF2": -0.67, "RPBE": 0.23, "ωB97M-V": -0.69}, {"member": "COF₂", "note": "Its own record lists a doubt. Its path ends as COF (on 1 O) + F (on 1 W). It's to the lowest product found, which is at another bond or site than the path. The path's own is -0.70 eV in r²SCAN+rVV10. The lowest product found with no other bond of the gas parted is COF (on 1 O and 1 W) + F (on 1 W).", "r²SCAN+rVV10": -1.4, "HSE06-D3(BJ)": -0.71, "rev-vdW-DF2": -1.06, "RPBE": 0.24, "ωB97M-V": -1.2}, {"member": "ClF₃", "note": "Its own record lists a doubt. Its path ends as ClF (on 1 O) + 2 F (each on 1 W). That has reacted further, for -1.93 eV in r²SCAN+rVV10, and the value is to the lowest product found that hasn't. The lowest product found with no other bond of the gas parted is ClF₂ (on 1 O and 1 W) + F (on 1 W).", "r²SCAN+rVV10": -1.19, "HSE06-D3(BJ)": -0.29, "rev-vdW-DF2": -0.77, "RPBE": 0.63}, {"member": "Cl₂", "note": "Its own record lists a doubt. Its path ends as Cl (on 1 O) + Cl (on 1 W).", "r²SCAN+rVV10": 0.34, "HSE06-D3(BJ)": 0.76, "rev-vdW-DF2": 0.53, "RPBE": 1.67}, {"member": "F₂", "note": "Its own record lists a doubt. Its path ends as F (on 1 O) + F (on 1 W).", "r²SCAN+rVV10": -1.56, "HSE06-D3(BJ)": -0.95, "rev-vdW-DF2": -1.32, "RPBE": -0.46, "ωB97M-V": -1.3}, {"member": "NF₃", "note": "Its own record lists a doubt. Its path ends as F (on 1 W) + NF₂ (on 1 O). It's to the lowest product found, which is at another bond or site than the path. The path's own is -0.74 eV in r²SCAN+rVV10. r²SCAN+rVV10 chose that product, and in RPBE the record's other one is lower. The lowest product found with no other bond of the gas parted is another form of F (on 1 W) + NF₂ (on 1 O). At another site the product's fragments didn't hold, but parted further as DFT relaxed them, for a reaction energy of -2.11 eV in r²SCAN+rVV10.", "r²SCAN+rVV10": -0.93, "HSE06-D3(BJ)": -0.35, "rev-vdW-DF2": -0.66, "RPBE": 0.54, "ωB97M-V": -0.75}, {"member": "SF₄", "note": "Its own record lists a doubt. Its path ends as F (on 1 W) + SF₃ (on 1 O). It's to the lowest product found, which is at another bond or site than the path. The path's own is -0.41 eV in r²SCAN+rVV10. The lowest product found with no other bond of the gas parted is another form of F (on 1 W) + SF₃ (on 1 O).", "r²SCAN+rVV10": -0.76, "HSE06-D3(BJ)": -0.24, "rev-vdW-DF2": -0.46, "RPBE": 0.81, "ωB97M-V": -0.58}, {"member": "SF₆", "note": "Its own record lists a doubt. Its path ends as F (on 1 W) + SF₅ (on 1 O). It's to the lowest product found, which is at another bond or site than the path. The path's own is -0.39 eV in r²SCAN+rVV10. r²SCAN+rVV10 chose that product, and in RPBE the record's other one is lower. The lowest product found with no other bond of the gas parted is another form of F (on 1 W) + SF₅ (on 1 O).", "r²SCAN+rVV10": -0.56, "HSE06-D3(BJ)": -0.04, "rev-vdW-DF2": -0.26, "RPBE": 1.08}, {"member": "SOCl₂", "note": "Its own record lists a doubt. Its path ends as 2 Cl (each on 1 W) + SO (on 1 O). It's to the lowest product found, which is at another bond or site than the path. The path's own is -0.70 eV in r²SCAN+rVV10. The lowest product found with no other bond of the gas parted is Cl (on 1 W) + SOCl (on 1 O and 1 W).", "r²SCAN+rVV10": -1.11, "HSE06-D3(BJ)": -0.69, "rev-vdW-DF2": -0.68, "RPBE": 1.0, "ωB97M-V": -1.09}], "agreement": {"margin": 0.03, "all methods but RPBE": {"on_each_member's_sign": {"agree": 15, "disagree": 0, "too_close_to_tell": 1}, "on_each_pair's_order": {"agree": 98, "disagree": 14, "too_close_to_tell": 8}}, "all methods": {"on_each_member's_sign": {"agree": 3, "disagree": 13}, "on_each_pair's_order": {"agree": 81, "disagree": 28, "too_close_to_tell": 11}}, "HSE06-D3(BJ) against r²SCAN+rVV10": {"on_each_member's_sign": {"agree": 15, "disagree": 0, "too_close_to_tell": 1}, "on_each_pair's_order": {"agree": 103, "disagree": 10, "too_close_to_tell": 7}, "mean_difference": 0.522, "mean_absolute_difference_as_percent_of_the_mean_size": 58.8, "mean_absolute_difference_in_changes_between_members_as_percent_of_their_mean_size": 28.7}, "rev-vdW-DF2 against r²SCAN+rVV10": {"on_each_member's_sign": {"agree": 16, "disagree": 0}, "on_each_pair's_order": {"agree": 107, "disagree": 2, "too_close_to_tell": 11}, "mean_difference": 0.287, "mean_absolute_difference_as_percent_of_the_mean_size": 32.3, "mean_absolute_difference_in_changes_between_members_as_percent_of_their_mean_size": 15.0}, "ωB97M-V against r²SCAN+rVV10": {"on_each_member's_sign": {"agree": 10, "disagree": 0}, "on_each_pair's_order": {"agree": 44, "disagree": 0, "too_close_to_tell": 1}, "mean_difference": 0.17, "mean_absolute_difference_as_percent_of_the_mean_size": 18.0, "mean_absolute_difference_in_changes_between_members_as_percent_of_their_mean_size": 13.7}, "RPBE against r²SCAN+rVV10": {"on_each_member's_sign": {"agree": 3, "disagree": 13}, "on_each_pair's_order": {"agree": 87, "disagree": 22, "too_close_to_tell": 11}, "mean_difference": 1.55, "mean_absolute_difference_as_percent_of_the_mean_size": 174.0, "mean_absolute_difference_in_changes_between_members_as_percent_of_their_mean_size": 52.7}}}]}